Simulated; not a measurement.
{"formula": "Pt4InSn12", "space_group": "Im-3", "property": "relaxed structure and formation energy", "method": {"name": "r²SCAN", "program": "our DFT code", "known_error": "On alloys and other crystals with few anions or none in our tests, it missed measured formation enthalpies by 0.05 eV per atom and volumes by 1.5% on average. Its competing phases and elements may have used any of our builds. Put on one zero, their energies agreed within 0.13 meV per atom in nine of ten, but about one magnetic run in fifty ended in another state."}, "notes": ["A learned potential took the relaxation's first steps, and DFT finished it. No distortion of lower symmetry was looked for, except any that an order of spins or orbitals brings, so the crystal may be unstable against one.", "The values with spin–orbit coupling rest on a further run, with no atom moved. All the others leave it out. In our tests on six compounds, our DFT code and VASP differed by 0.01 eV per atom on average in the coupling's effect on the formation energy.", "The hull is built from a list of measured and predicted phases of these elements, in the same method. Most of those were relaxed by a learned potential and then loosely by DFT, which in a few left the potential's cell as it was.", "In our tests the cohesive energies of 22 transition metals missed by 0.4 eV per atom on average, and a compound carries its elements' errors in proportion.", "The states at the Fermi level are averaged over about 0.1 eV.", "The formation energy is relative to fcc Pt, tetragonal In and grey Sn.", "Our list of phases has no other structure of this formula, so none was compared.", "r²SCAN puts grey tin, the reference for Sn, about 0.1 eV per atom too far below white tin, the metal (against the real difference in Mehl et al., arXiv:2010.07168). So a metal's formation energy can be about 0.1 eV too high for each Sn atom, as our fit to measured intermetallics also finds, with a wide scatter. That changes its energy above the hull only where elemental Sn is a competing phase."], "values": {"formation_energy_eV_per_atom": -0.26, "energy_above_hull_meV_per_atom": 73, "cohesive_energy_eV_per_atom": 4.04, "band_gap_eV": 0.0, "states_at_fermi_level_per_eV_per_atom": 0.38, "unenhanced_sommerfeld_coefficient_mJ_per_K2_per_mol_of_atoms": 0.9, "density_g_per_cm3": 9.0, "volume_Å3_per_atom": 25.18, "magnetic_order": "none", "formation_energy_with_spin_orbit_eV_per_atom": -0.25, "band_gap_with_spin_orbit_eV": 0.0, "states_at_fermi_level_with_spin_orbit_per_eV_per_atom": 0.39, "dimensions_of_bonding": 3, "is_polar": false, "nearest_neighbours_Å": {"Pt–Sn": 2.67, "In–Sn": 3.55}, "neighbours": {"Pt": "6 Sn at 2.67 Å [octahedron, angles 85 to 95°]", "In": "12 Sn at 3.55 Å [distorted icosahedron]", "Sn": "2 Pt at 2.67 Å (125° apart), 2 Sn at 2.97 and 3.05 Å and 1 In at 3.55 Å"}, "lowest_mixture_of_other_formulas": [{"formula": "PtSn2", "space_group": "Fm-3m", "share_of_atoms": 0.441, "formation_energy_eV_per_atom": -0.438, "structure_is_from": "the Materials Project"}, {"formula": "Sn", "share_of_atoms": 0.294}, {"formula": "Pt3In2Sn4", "space_group": "Imm2", "share_of_atoms": 0.265, "formation_energy_eV_per_atom": -0.529, "structure_is_from": "our own calculations"}], "energy_above_that_mixture_meV_per_atom": 73}, "structure": {"cell": {"a": 9.495}, "sites": [["Pt", "8c", 0.25, 0.25, 0.25], ["In", "2a", 0, 0, 0], ["Sn", "24g", 0, 0.1566, 0.3394]], "relaxed_in": "r²SCAN", "before_relaxation": {"source": "a calculated one from the Alexandria database", "space_group": "Im-3", "cell": {"a": 9.564}, "sites": [["Pt", "8c", 0.25, 0.25, 0.25], ["In", "2a", 0, 0, 0], ["Sn", "24g", 0, 0.1566, 0.3401]]}}, "notes_on_the_results": {"notes": ["No moments survive from a start with parallel spins."]}, "run_times": {"relaxation_and_ground_state": ["The learned potential PET-MAD, first guess at the structure, which DFT may not use (17 atoms): 12 s on 4 vCPUs (AMD EPYC).", "Our DFT code, r²SCAN single point, 2 runs (17 atoms): 15 s (5×5×5 k-mesh, light settings) and 21 s (3×3×3 k-mesh, spin-polarised) on 4 vCPUs (Intel Xeon).", "Our DFT code, r²SCAN single point (17 atoms, 5×5×5 k-mesh, spin-polarised, light settings): 9 s on 16 vCPUs (Intel Xeon).", "Our DFT code, r²SCAN relaxation, 2 runs (17 atoms): 12 s (5×5×5 k-mesh, 6 steps) and 20 s (6×6×6 k-mesh, 4 steps) on 16 vCPUs (Intel Xeon).", "Our DFT code, r²SCAN single point with band energies (17 atoms, 5×5×5 k-mesh, bands at 35 k-points): 15 s on 16 vCPUs (Intel Xeon).", "Our DFT code, r²SCAN single point with density of states (17 atoms, 4×4×4 k-mesh, 8×8×8 k-mesh for the density of states): 12 s on 16 vCPUs (Intel Xeon).", "Our DFT code, r²SCAN+SOC single point with density of states (17 atoms, 4×4×4 k-mesh, 8×8×8 k-mesh for the density of states): 34 s on 16 vCPUs (Intel Xeon).", "Together these used 30 vCPU-minutes."]}}